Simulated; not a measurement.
{"formula": "V6GaAl", "space_group": "Pm-3", "property": "Bader charges", "method": {"name": "r²SCAN, with Bader's analysis of the density", "program": "our DFT code", "known_error": "In our tests on over 100 crystals, our DFT code's and VASP's mean charges of an element differed by 0.01 e in the median, and by about 0.3 e at most, in perchlorates, where our DFT code's match a calculation with all the electrons."}, "notes": ["A Bader charge is not an oxidation state: in a salt it's usually smaller, and in an alloy it also counts how the atoms share the space.", "Our own script averages the atoms' charges, and gives any maximum of the density on a bond between two like atoms of a non-metal or metalloid to those atoms.", "Electrons between the atoms, as in an electride, count as an atom's unless the density has a maximum there.", "The remaining notes are on the crystal's structure and ground state.", "r²SCAN can give a metal moments that are too large, or that the real one lacks, and can choose the wrong order."], "caution": "The crystal's structure or ground state is in some doubt; see the notes after the results.", "structure": {"cell": {"a": 4.827}, "sites": [["V", "6f", 0.2502, 0, 0.5], ["Ga", "1a", 0, 0, 0], ["Al", "1b", 0.5, 0.5, 0.5]], "relaxed_in": "r²SCAN", "starting_structure": "a calculated one from the Materials Project"}, "values": {"mean_charges_e": {"V": 0.28, "Ga": -1.21, "Al": -0.45}, "mean_basin_volumes_Å3": {"V": 13.2, "Ga": 18.1, "Al": 15.3}}, "ground_state": {"method": "r²SCAN", "program": "our DFT code", "energy_above_hull_meV_per_atom": 62, "magnetic_order": "antiferromagnetic"}, "notes_on_the_results": {"notes": ["The remaining notes are on the crystal's structure and ground state.", "In its magnetic order, a distortion strains the crystal by up to 0.9% and shifts atoms by up to 0.06 Å, which is averaged out in the structure that is given."]}, "run_times": {"this_property": ["Our DFT code, r²SCAN single point with Bader charges (8 atoms, 864 k-points, spin-polarised): 63 s on 16 vCPUs (AMD EPYC)."]}}